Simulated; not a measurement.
{"formula": "Ga1.5Al0.5O3", "space_group": "R-3c", "property": "random alloy", "of": {"alloy": "(Ga1-xAlx)2O3", "x": 0.25}, "method": {"name": "r²SCAN on a special quasirandom cell of 120 atoms, at 0 K and without the entropy of mixing; the gap is HSE06's without spin–orbit coupling, self-consistent on one k-point, plus what a dense mesh adds in the end members, and with degenerate band edges averaged", "program": "The DFT code, and icet 4.0 for the arrangement", "known_error": "In our tests on crystals other than halides to which it gave 4 to 6 eV, HSE06 missed 14 measured band gaps by 0.4 eV on average, nearly always too narrow, and 28 edges of absorption by as much, either way; in 15 alloys, mostly of tetrahedral semiconductors, its bowing was 0.2 eV off on average."}, "notes": ["The distances are means over each shared site's 6 nearest atoms.", "The formation energy is relative to fcc Al, α-Ga and O₂ molecules.", "Our list of phases has no other structure of this formula, so none was compared.", "Coordinates of k are in the reciprocal axes of the conventional cell."], "values": {"band_gap_eV": 5.23, "band_gap_with_spin_orbit_eV": 5.23, "gap_type": "indirect", "valence_top_at": "near k = (0.17, 0.17, 0)", "conduction_bottom_at": "Γ", "least_direct_gap_eV": 5.47, "bowing_at_this_x_eV": 1.55, "end_members_gaps_in_this_structure_eV": {"Ga2O3": 4.63, "Al2O3": 8.1}, "mixing_energy_meV_per_atom": 8.1, "interaction_parameter_eV_per_shared_site": 0.108, "formation_energy_eV_per_atom": -2.371, "density_g_per_cm3": 5.9, "volume_Å3_per_atom": 9.35, "volume_above_vegards_law_percent": 0.1, "mean_nearest_neighbour_distances_Å": {"Ga–O": 1.99, "Al–O": 1.93}}, "measured": ["Measured on Al0.5Ga1.5O3 (alloy, monoclinic beta, C2/m): band gap 5.15 eV (film, XPS energy loss onset)."], "structure": {"cell": {"a": 4.93, "c": 13.334}, "sites": [[{"Ga": 0.75, "Al": 0.25}, "12c", 0, 0, 0.1453], ["O", "18e", 0.3043, 0, 0.25]], "relaxed_in": "r²SCAN", "starting_structure": "one between the relaxed Ga2O3 and Al2O3, both begun in the structure of Ga2O3, which is a measured one from the Crystallography Open Database"}, "ground_state": {"method": "r²SCAN", "program": "dft", "energy_above_hull_meV_per_atom": 21}, "notes_on_the_results": {"notes": ["The bowing is of the gap from near k = (0.17, 0.17, 0) to Γ, which is 4.63 eV in Ga2O3 and 8.20 in Al2O3.", "Among measured and predicted phases the hull is of Ga2O3 (C2/m) and Al2O3 (R-3c), and lies 13 meV per atom below the end members in this structure, from which the mixing energy is taken.", "The structure is the supercell's average, in Ga2O3's symmetry, and the atoms lie up to 0.09 Å from its sites. A learned potential took the relaxation's first steps, and DFT finished it."]}, "run_times": {"this_property": ["r²SCAN single point, 6 runs (10 atoms): from 5 s (100 k-points, spin-polarised) to 9 s (98 k-points, spin-polarised) on 4 vCPUs, summing to 39 s.", "r²SCAN relaxation, 2 runs (10 atoms): 10 s (100 k-points, 5 steps) and 22 s (98 k-points, 4 steps) on 4 vCPUs (Intel Xeon).", "r²SCAN relaxation (120 atoms, 2×2×2 k-mesh, 5 steps): 9.8 min on 16 vCPUs (Intel Xeon).", "r²SCAN single point with band energies, 6 runs (10 atoms): from 2 s (12 k-points, bands at 3 k-points) to 9 s (98 k-points, bands at 91 k-points) on 4 vCPUs, summing to 27 s.", "r²SCAN single point with band energies (120 atoms, 1 k-point, bands at 7 k-points): 3.0 min on 16 vCPUs (Intel Xeon).", "The learned potential PET-MAD, first guess at the structure, which DFT may not use (10 atoms): 11 s on 4 vCPUs (Intel Xeon).", "The learned potential PET-MAD, relaxations of the shaken end members, with the choice of their supercell (120 atoms): 33 s on 4 vCPUs (Intel Xeon).", "HSE06 single point with band energies, 4 runs (10 atoms, bands at 3 k-points): from 12 s (4×4×4 k-mesh) to 17 s (12 k-points) on 16 vCPUs, summing to 54 s.", "icet and the learned potential PET-MAD, search for a special quasirandom structure, and its relaxation to start DFT from (120 atoms): 53 s on 4 vCPUs (AMD EPYC).", "r²SCAN+SOC single point with band energies, 2 runs (10 atoms, 12 k-points, bands at 3 k-points): 7 to 16 s each on 4 vCPUs (AMD EPYC).", "HSE06 single point with unfolded bands (120 atoms, 1 k-point, bands at 3 k-points): 21 min on 16 vCPUs (Intel Xeon).", "Together these used 9.6 vCPU-hours.", "Its runs, timed or not, include those on its pure end members."]}}